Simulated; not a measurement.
{"formula": "Mg4NiGa", "space_group": "I4/mcm", "property": "electric field gradients and quadrupole couplings", "method": {"name": "r²SCAN", "program": "dft", "known_error": "In our tests on 74 crystals, 83 quadrupole couplings of various elements lay typically 10% from the measured ones, and within 25% four times in five, though small ones can be far off."}, "notes": ["The gradients are for atoms at rest. Vzz is the tensor's principal value of largest size. A coupling is the size of eQVzz/h, for the isotope's tabulated quadrupole moment Q (Stone, IAEA, INDC(NDS)-0833, 2021)."], "caution": "Some of these results are doubtful; see the notes after them.", "values": {"sites": {"Mg": {"Vzz_1e21_V_per_m2": 1.85, "asymmetry": 0.52, "isotope": "25Mg", "quadrupole_coupling_size_MHz": 8.89, "highest_NQR_line_MHz": 2.55}, "Ni": {"Vzz_1e21_V_per_m2": null}, "Ga": {"Vzz_1e21_V_per_m2": -2.42, "asymmetry": 0.0, "Vzz_axis": "along c (towards a neighbouring Ni)", "isotope": "69Ga", "quadrupole_coupling_size_MHz": 10.0, "highest_NQR_line_MHz": 5.01}}}, "structure": {"cell": {"a": 6.437, "c": 10.815}, "sites": [["Mg", "16l", 0.1723, 0.6723, 0.1376], ["Ni", "4a", 0, 0, 0.25], ["Ga", "4c", 0, 0, 0]], "relaxed_in": "r²SCAN", "starting_structure": "a calculated one from the Alexandria database"}, "ground_state": {"method": "r²SCAN", "program": "dft", "energy_above_hull_meV_per_atom": 87, "magnetic_order": "none"}, "notes_on_the_results": {"notes": ["In 10²¹ V/m², Vzz comes out as +1.24 (asymmetry 0.00) at Ni. That isn't given as a value, since it changes much with the k-points.", "By Löwdin's projections, Ga's p orbital along the axis of Vzz holds 1.17 electrons, and the two across it 1.27 each on average. These counts move charge from anions to cations, so they compare only between sites with like neighbours, and to about 0.03 electron. In our tests an imbalance of under 0.2 electron followed the gradient poorly.", "At Mg, a coarser mesh of k-points may change the gradient by up to a quarter, or by 0.04 × 10²¹ V/m² where it is small.", "The remaining notes are on the crystal's structure and ground state.", "Another structure of this formula, one from Alexandria in space group C2/c, lies 16 meV per atom below the crystal."]}, "run_times": {"this_property": ["r²SCAN single point with electric field gradients (12 atoms, 800 k-points): 15 s on 16 vCPUs (Intel Xeon).", "r²SCAN single point with electric field gradients (12 atoms, 432 k-points): 30 s on 4 vCPUs (Intel Xeon).", "r²SCAN single point (12 atoms, 432 k-points): 44 s on 4 vCPUs (Intel Xeon).", "Together these used 8.9 vCPU-minutes."]}}